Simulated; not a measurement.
{"formula": "Cs2LiAl3F12", "space_group": "R-3m", "property": "self-trapping of a carrier as a small polaron", "of": {"carrier": "electron"}, "method": {"name": "r²SCAN supercell at one k-point, searched from several distortions in PBEsol, with the carrier's self-interaction avoided by taking its energy from an orbital of the distorted, neutral cell and its forces from a run with a twentieth of it, and corrected for the cell's size", "program": "VASP 6.6.1, with our DFT code for the permittivities, and pydefect 0.10.1 for the correction", "known_error": "In 34 cases in oxides and halides, of which only three were free holes, it agreed with measurement on whether a carrier traps itself."}, "notes": ["The remaining notes are on the crystal's structure and ground state.", "The gap of a halide in r²SCAN is typically 25 to 35% too narrow, by our tests."], "caution": "Some of these results are doubtful; see the notes after them.", "structure": {"cell": {"a": 6.974, "c": 17.488}, "sites": [["Cs", "6c", 0, 0, 0.373], ["Li", "3a", 0, 0, 0], ["Al", "9d", 0.5, 0, 0.5], ["F", "18h", 0.1255, 0.8745, 0.1821], ["F", "18h", 0.1385, 0.8615, 0.9317]], "relaxed_in": "r²SCAN", "starting_structure": "a measured one from the Crystallography Open Database"}, "values": {"trapping_energy_eV": null}, "ground_state": {"method": "r²SCAN", "program": "our DFT code", "energy_above_hull_meV_per_atom": 0, "magnetic_order": "none"}, "notes_on_the_results": {"notes": ["The supercell has 72 atoms, and its images lie 9.9 Å apart. In that cell, at one mean-value k-point, away from Γ, VASP relaxed three starting distortions with PBEsol, and then with r²SCAN the lowest that stayed localised. In r²SCAN, at that k-point, the undistorted cell's lowest empty orbital is 47% on F, 27% on Cs and 23% on Al, counting only what lies within spheres about the atoms, which would miss much of it if it is s-like. The electron's level is the energy of the lowest empty orbital of the distorted, neutral cell.", "The numbers below aren't settled, and the electron may not be trapped at all, since it is spread over many atoms, and bound only by the correction for the cell's size.", "The electron traps itself, and gains 0.42 eV over a free one at the conduction-band bottom. Its level lies 4.51 eV below that edge, and the distortion costs 4.09 eV of that.", "20% of its orbital is on one F, with 35% in all on two Al and 20% in all on two more F nearby. The first F's 2 bonds to Al, of 1.84 Å, lengthen by between 0.07 and 0.18 Å, and its 3 bonds to Cs, of 3.18 to 3.67 Å, change by between −0.67 and +0.68 Å. The F moves 0.85 Å relative to those neighbours. Of the atoms that hold it, two Al close from 3.49 to 2.93 Å.", "These energies already include pydefect's correction for the cell's small size, mostly for the ions' polarisation beyond it. It lowers the electron's energy by 0.69 eV and deepens its level by 1.37 eV, but those parts depend on the supercell, and only the totals belong to the crystal. The correction uses a high-frequency permittivity of 2.1, and a static permittivity of 5.5 to 8.2 by axis.", "Starting from a distortion around Cs didn't leave the electron there in PBEsol.", "Hopping barrier: not settled, since at a hop's midpoint the carrier spreads too far for this cell to show whether it is still bound."]}, "run_times": {"this_property": ["Our DFT code, r²SCAN single point (18 atoms, 50 k-points): 7 s on 4 vCPUs (AMD EPYC).", "Our DFT code, r²SCAN DFPT Γ-point phonons, permittivity and Born charges with their ground state (18 atoms, 50 k-points, further k-points of its own for the field's response): 27 s on 16 vCPUs (AMD EPYC).", "pydefect, finite-size charge corrections, 7 runs: 3 to 6 s each on 4 vCPUs (Intel Xeon), summing to 24 s."]}}